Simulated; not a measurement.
{"formula": "CaPd6In", "space_group": "P-6m2", "property": "optical response and colour of a metal", "method": {"name": "r²SCAN", "program": "dft", "known_error": "In our tests on 21 metals, its reflectance near 633 nm missed the measured one by 4 percentage points in the median, but by 19 to 28 in copper, TiN and AuAl₂, and in an earlier test by 38 in VN."}, "notes": ["The spectrum is that of independent particles, without local fields or spin–orbit coupling. The free electrons' damping isn't calculated, but taken as 0.1 eV. The transitions between bands are smeared by 0.1 eV, and their lifetimes, which would smooth peaks and dips, are left out.", "A reflectance is a flat surface's at normal incidence, and the colour is that of its mirror reflection in daylight. They and ε are means over polarisations. The film is free-standing and has that mean ε, and the sunlight is AM1.5G. The sphere is far smaller than the wavelength, and a value for a range is a mean over photon energy.", "The lowest plasmon is taken as the first energy at which ε₁ rises through zero with an ε₂ under 2, or under 5 if that zero is sharp. The strongest peak of energy loss can lie far higher. Over 8 eV ε₁ often grazes zero, so the plasmon can be many eV wide, and another zero could have counted. Its energy hasn't been tested against measurement."], "values": {"unscreened_plasma_energy_of_free_electrons_eV": 3.8, "least_unscreened_plasma_energy_over_polarisations_eV": 3.59, "polarisation_of_plasmon_and_onset": "along c", "lowest_plasmon_eV": 8.55, "interband_onset_eV": null, "reflectance_percent": {"450 nm": 53, "550 nm": 57, "633 nm": 62, "650 nm": 62}, "permittivity_at_633_nm": {"ε1": -7.5, "ε2": 20}, "interband_ε2": {"0.5 eV": 82, "0.75 eV": 41, "1 eV": 35, "1.25 eV": 25, "1.5 eV": 22, "2 eV": 19, "3 eV": 8.6, "5 eV": 5.2}, "plasmonic_quality_−ε1/ε2_at_633_nm": 0.37, "colour_CIELAB": {"L*": 81, "a*": 1, "b*": 5, "C*": 5}, "sunlight_absorbed_by_an_opaque_piece_percent": 39, "daylight_through_a_10_nm_film_percent": 27, "width_of_hyperbolic_range_eV": 0.0, "absorption_of_a_small_sphere_in_water_um2_per_um3": {"400 to 700 nm": 21, "700 to 1350 nm": 5.4}, "mean_interband_ε2_from_800_to_2500_nm": 37}, "structure": {"cell": {"a": 5.76, "c": 4.608}, "sites": [["Ca", "1a", 0, 0, 0], ["Pd", "3j", 0.5005, 0.4995, 0], ["Pd", "3k", 0.8277, 0.1723, 0.5], ["In", "1d", "1/3", "2/3", 0.5]], "relaxed_in": "r²SCAN", "starting_structure": "a calculated one from the Alexandria database"}, "ground_state": {"method": "r²SCAN", "program": "dft", "energy_above_hull_meV_per_atom": 52, "magnetic_order": "none"}, "notes_on_the_results": {"notes": ["The free electrons' plasma energy is 3.80 eV (3.6 across c and 4.2 along c). The plasmon is given for light polarised along c, where the crystal conducts best. That polarisation's ε₁ first rises through zero at 6.96 eV, but with an ε₂ of 3.6 that is too damped to count as a plasmon. With such a loss a zero counts only if its width is under a fifth of its energy, and this one's width is 4.04 eV. The lowest zero that is sharp, or has little loss, is the plasmon at 8.55 eV.", "For light polarised along c, the ε₂ of the transitions between bands is already over 1 at 0.3 eV, the lowest energy that is looked at, so no onset is given. A clear window, in which it stays under 1 just above the plasmon, is looked for only where the plasmon lies under 5 eV.", "The absorption of a small sphere of it in water has no strong, clear peak between 0.5 and 5 eV, but rises to 75 μm² per μm³ by 5 eV. The sphere's plasmon needs ε₁ near −3.5 and a small ε₂.", "From 1.45 eV to 1.74 eV, ε₁ is negative for one polarisation and positive for another, and that is the widest of several such stretches. But to count as hyperbolic it has to be larger in size than ε₂ in both, and no such range is 0.05 eV wide. Within that stretch it comes nearest at 1.60 eV, where ε is 3.1 + 24i across c and −8.6 + 22i along c."]}, "run_times": {"this_property": ["r²SCAN single point with independent-particle optics (8 atoms, 640 k-points, 142 bands, k·p interpolation between the k-points): 2.1 min on 4 vCPUs (AMD EPYC)."]}}